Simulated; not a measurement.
{"formula": "C14H13ClO4", "space_group": "P-1", "property": "spin–orbit splittings at the band edges", "method": {"name": "r²SCAN with spin–orbit coupling", "program": "dft", "known_error": "In our tests on 11 semiconductors with no atom heavier than tellurium, r²SCAN's split-off energies were typically 5% under the measured ones (in Carrier and Wei, arXiv:cond-mat/0403409), while its gaps are usually too narrow, and its spin splittings have had only one test against measurement (Sakano et al., arXiv:1205.3005)."}, "notes": ["The bands, and so the gap, were made self-consistent with spin–orbit coupling, with no atom moved.", "The crystal has an inversion, which with time reversal keeps every level twofold, so no band's spins are split.", "Coordinates of k are in the reciprocal axes of the conventional cell.", "The remaining notes are on the crystal's structure and ground state.", "In a crystal of molecules, the gap in r²SCAN+rVV10 was typically 35 to 45% narrower than by G₀W₀ in our tests."], "structure": {"cell": {"a": 6.793, "b": 7.276, "c": 12.927, "alpha": 80.6, "beta": 76.17, "gamma": 84.78}, "sites": [["C", "2i", 0.0427, 0.0302, 0.12], ["C", "2i", 0.0528, 0.8434, 0.3862], ["C", "2i", 0.0888, 0.329, 0.1678], ["C", "2i", 0.1146, 0.6682, 0.7764], ["C", "2i", 0.1605, 0.9616, 0.8265], ["C", "2i", 0.1656, 0.1741, 0.1165], ["C", "2i", 0.2152, 0.4932, 0.146], ["C", "2i", 0.2397, 0.811, 0.7733], ["C", "2i", 0.2465, 0.5801, 0.0309], ["C", "2i", 0.2518, 0.4591, 0.3345], ["C", "2i", 0.264, 0.7603, 0.3872], ["C", "2i", 0.2832, 0.5595, 0.2228], ["C", "2i", 0.3553, 0.825, 0.4692], ["C", "2i", 0.4005, 0.729, 0.1995], ["H", "2i", -0.0055, 0.7943, 0.3247], ["H", "2i", 0.0475, 0.1967, 0.5352], ["H", "2i", 0.0582, 0.9949, 0.3686], ["H", "2i", 0.1056, 0.9134, 0.0782], ["H", "2i", 0.0976, 0.6217, 0.0129], ["H", "2i", 0.259, 0.0701, 0.8271], ["H", "2i", 0.2565, 0.7924, 0.5488], ["H", "2i", 0.3224, 0.1676, 0.0723], ["H", "2i", 0.312, 0.4731, 0.9798], ["H", "2i", 0.3416, 0.6984, 0.0097], ["H", "2i", 0.3674, 0.9756, 0.4498], ["H", "2i", 0.3981, 0.8022, 0.7313], ["H", "2i", 0.5049, 0.7559, 0.469], ["O", "2i", 0.2295, 0.2931, 0.359], ["O", "2i", 0.2639, 0.5595, 0.4112], ["O", "2i", 0.4006, 0.814, 0.2844], ["O", "2i", 0.4972, 0.2086, 0.8875], ["Cl", "2i", 0.2211, 0.4776, 0.713]], "relaxed_in": "r²SCAN+rVV10", "starting_structure": "a measured one from the Crystallography Open Database"}, "values": {"r²SCAN_gap_without_the_coupling_eV": 2.97, "r²SCAN_gap_with_the_coupling_eV": 2.97, "valence_top_at": "zone-boundary point k = (0, 0, 0.5)", "conduction_bottom_at": "zone-boundary point k = (0.5, 0.5, 0.5)", "valence_spin_splitting_meV": 0, "valence_spin_splitting_coefficient_α_eV_Å": 0, "conduction_spin_splitting_meV": 0, "conduction_spin_splitting_coefficient_α_eV_Å": 0}, "ground_state": {"method": "r²SCAN+rVV10", "program": "dft", "energy_above_hull_meV_per_atom": 219, "magnetic_order": "none"}, "notes_on_the_results": {"notes": ["Without the coupling, neither edge is a threefold level that lies clear of the other bands, so no split-off energy is given.", "The remaining notes are on the crystal's structure and ground state.", "Its volume ends 6% smaller than in the measured structure from which it began. The calculation leaves out thermal and zero-point expansion."]}, "run_times": {"this_property": ["r²SCAN single point, 2 runs (64 atoms): 18 s (24 k-points) and 18 s (80 k-points) on 16 vCPUs.", "r²SCAN single point with band energies, 2 runs (64 atoms, 24 k-points): 18 s (bands at 30 k-points) and 19 s (bands at 95 k-points) on 16 vCPUs.", "r²SCAN+SOC single point with band energies (64 atoms, 24 k-points, with a search for the band edges over many further k-points): 23 s on 16 vCPUs (AMD EPYC).", "Together these used 26 vCPU-minutes."]}}